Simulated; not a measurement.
{"case": "Bi in place of Ge or Si at the interface of Si₀.₅Ge₀.₅ on Si(001)", "method": "The results below are calculated by density functional theory, and not measured. Each follows the name of its functional. The learned potential PET-MAD relaxed 182 starting structures. From its lowest and displacements of the best, r²SCAN in our DFT code (PAW, 500 eV, Gaussian smearing of 0.1 eV) relaxed 23 to 0.02 eV/Å on a shifted 3×3 k-mesh, and gave the listed sites' values on 7×7. The cell keeps the clean superlattice's size. HSE06, also in our DFT code, ran on the whole cell at r²SCAN's structures. Its value is its difference from r²SCAN on 3×3, added to r²SCAN's. Taking that on 2×2 instead moves the energies and shifts that are given by up to 0.01 eV. Band edges are the bulk crystal's in the same functional, placed in the cell by the potential at its atoms. For the lower density, only each region's lowest site, and any undistorted rival of a distorted one, were relaxed again by r²SCAN in a wider cell, with spin where they had it and values on 4×4. The meshes leave a change of under about 0.03 eV between the densities unresolved. A site has spin only where a moment is given. Nothing has spin–orbit coupling.", "check_against_measurements": "Eight partition energies, of B, P and As between Si or Ge and SiGe and of Be and Zn at junctions on GaAs and InP, were compared with values worked out from measured concentrations, after scaling to the measured alloy where that differed. r²SCAN had the preferred side right in all eight and missed them by 0.05 eV (root mean square), and HSE06 by 0.07 eV, against 0.12 eV for guessing no preference. Arsenic was tested only against Ge, and the values on Si are means over two ordered alloys, of which that with 25% Ge gave P no preference. No measurement tested the segregation energies to the interface itself, the shifts, the offsets, any interstitial, any other dopant or host, or any other sort of junction.", "numerical_checks": "In 13 cases at such junctions, r²SCAN single points in VASP came within 0.02 eV of our DFT code's for one segregation energy each and any shift, and a finer k-mesh moved those by up to 0.02 eV. A longer search found no lower site for that energy. In eight more, with Li, Na, Cu, Br, Tl, Pb, Sc and Cd, r²SCAN in VASP came within 0.03 eV.", "limits": "This is one ordered interface at 0 K, with one dopant atom in each cell. It has no steps, dislocations, vacancies, clusters or second phases, which can dominate a real sample, and nothing tests whether so much of the dopant would dissolve.", "interface": "Calculated figures here are r²SCAN's, unless another method is named. The cell is a coherent (001) superlattice of 27 Å of Si and 28 Å of Si₀.₅Ge₀.₅, in the diamond structure, at r²SCAN's lattice constant of Si (a = 5.444 Å). The Si₀.₅Ge₀.₅ is compressed by 1.9% in the plane. The Si₀.₅Ge₀.₅ is an ordered stand-in for the random alloy, in which every atom has two Ge and two Si neighbours. The atoms and the period were relaxed in r²SCAN from the ideal lattice's sites. No intermixed or stepped interface was tried, and there are no dislocations.", "definitions": "The segregation energy is that of the cell with Bi on the lowest site found at the interface, less that with it on the lowest found in one side's interior, both in place of Ge or Si. It is negative where the dopant prefers the interface, which reaches from about 3.6 Å under the boundary to 2.8 Å over it. The boundary is the height at which Si, below, meets Si₀.₅Ge₀.₅. The energies in sites count from that lowest site at the interface. Every cell is neutral and has one dopant, so in an interior too the dopants form a sheet. Its carriers can pass to the other side, 1 to 2 nm away, so that reference isn't a bulk crystal's at a set Fermi level. The shift is the rise that the dopant gives to the bands of Si₀.₅Ge₀.₅ against those of Si, from the electrostatic potential at each side's deep atoms, followed along its slope to the boundary. Only one of the cell's two interfaces is doped. An offset is the edge of Si₀.₅Ge₀.₅ less that of Si. Bi was also tried as an interstitial, with DFT only where the potential put that near the lowest. Sites that replace different atoms are compared at the chemical potentials that the crystals Si and SiGe set.", "warnings": ["The alloy is one ordered arrangement. In r²SCAN two such alloys on Si departed from a steady trend with Ge by about 0.1 eV in the conduction offset and 0.06 eV in donors' energies, so smaller values needn't have a random alloy's sign."], "dopant_density_in_1e14_per_cm2": 1.69, "segregation_energy_eV": {"from the interior of Si": {"r2SCAN": -0.01, "HSE06": -0.01}, "from the interior of Si₀.₅Ge₀.₅": {"r2SCAN": -0.04, "HSE06": -0.04}}, "band_offset_shift_eV": {"r2SCAN": null, "HSE06": null}, "lowest_site_at_the_interface": {"relaxed_in": "r2SCAN", "place": "the third atomic layer of Si", "sort": "in place of Si", "height_over_the_boundary_A": -3.4, "neighbours": "4 Si at 2.64 Å", "replaces_atom": 71}, "partition_energy_eV": {"inside Si₀.₅Ge₀.₅ less inside Si": {"r2SCAN": 0.04, "HSE06": 0.03}}, "band_offsets_eV": {"r2SCAN": {"clean": {"valence": 0.33, "conduction": 0.1}}, "HSE06": {"clean": {"valence": 0.38, "conduction": 0.08}}}, "at_a_lower_density_in_r2SCAN": {"dopant_density_in_1e14_per_cm2": 0.84, "segregation_energy_eV": {"from the interior of Si": 0.0, "from the interior of Si₀.₅Ge₀.₅": -0.04}, "band_offset_shift_eV": null, "neighbours_at_the_interface": "4 Si at 2.64 to 2.65 Å"}, "sites": [{"relaxed_in": "r2SCAN", "place": "the interior of Si", "sort": "in place of Si", "height_over_the_boundary_A": -14.3, "neighbours": "4 Si at 2.63 to 2.64 Å", "replaces_atom": 37, "counts_as_the_interface": false, "energy_eV": {"r2SCAN": 0.01, "HSE06": 0.01}}, {"relaxed_in": "r2SCAN", "place": "the sixth atomic layer of Si", "sort": "in place of Si", "height_over_the_boundary_A": -7.5, "neighbours": "4 Si at 2.63 to 2.64 Å", "replaces_atom": 57, "counts_as_the_interface": false, "energy_eV": {"r2SCAN": 0.01}}, {"relaxed_in": "r2SCAN", "place": "the third atomic layer of Si", "sort": "in place of Si", "height_over_the_boundary_A": -3.4, "neighbours": "4 Si at 2.64 Å", "replaces_atom": 71, "counts_as_the_interface": true, "energy_eV": {"r2SCAN": 0.0, "HSE06": 0.0}, "band_offset_shift_eV": {"r2SCAN": null, "HSE06": null}}, {"relaxed_in": "r2SCAN", "place": "the first atomic layer of Si", "sort": "in place of Si", "height_over_the_boundary_A": -0.7, "neighbours": "3 Si at 2.63 to 2.64 Å and 1 Ge at 2.68 Å", "replaces_atom": 77, "counts_as_the_interface": true, "energy_eV": {"r2SCAN": 0.01}, "band_offset_shift_eV": {"r2SCAN": null}}, {"relaxed_in": "r2SCAN", "place": "the first atomic layer of Si₀.₅Ge₀.₅", "sort": "in place of Ge", "height_over_the_boundary_A": 0.7, "neighbours": "3 Si at 2.63 to 2.64 Å and 1 Ge at 2.67 Å", "replaces_atom": 81, "counts_as_the_interface": true, "energy_eV": {"r2SCAN": 0.02}, "band_offset_shift_eV": {"r2SCAN": null}}, {"relaxed_in": "r2SCAN", "place": "the second atomic layer of Si₀.₅Ge₀.₅", "sort": "in place of Ge", "height_over_the_boundary_A": 2.1, "neighbours": "2 Si at 2.63 Å and 2 Ge at 2.67 Å", "replaces_atom": 85, "counts_as_the_interface": true, "energy_eV": {"r2SCAN": 0.0, "HSE06": 0.0}, "band_offset_shift_eV": {"r2SCAN": null, "HSE06": null}}, {"relaxed_in": "r2SCAN", "place": "the interior of Si₀.₅Ge₀.₅", "sort": "in place of Ge", "height_over_the_boundary_A": 13.3, "neighbours": "2 Si at 2.63 Å and 2 Ge at 2.67 Å", "replaces_atom": 117, "counts_as_the_interface": false, "energy_eV": {"r2SCAN": 0.04, "HSE06": 0.04}}, {"relaxed_in": "r2SCAN", "place": "the interior of Si₀.₅Ge₀.₅", "sort": "in place of Si", "height_over_the_boundary_A": 13.3, "neighbours": "2 Si at 2.63 Å and 2 Ge at 2.67 Å", "replaces_atom": 119, "counts_as_the_interface": false, "energy_eV": {"r2SCAN": 0.07}}], "change_in_an_electrons_potential_energy": {"about": "In r²SCAN, with the dopant on that lowest site: the median over the other atoms in slices of 4 Å, against the deep atoms of Si.", "height_over_the_boundary_A": [-26, -22, -18, -14, -10, -6, -2, 2, 6, 11, 14, 18, 22, 26], "eV": [0.05, 0.05, 0.05, 0.03, -0.02, -0.21, -0.26, -0.13, -0.06, -0.02, 0.0, 0.01, 0.03, 0.04]}, "why_null": ["For r²SCAN's shift, HSE06's shift, the lower density's shift and a shift in sites: the doped cell has a partly filled band or bent bands, so that the shift depends on where it's read."], "structures": {"about": "Cartesian positions in Å, both relaxed in r²SCAN. The doped one has the lowest site at the interface, and began from PET-MAD's relaxed structure. Atoms count from 1.", "cell": [[7.6995, 0.0, 0.0], [0.0, 7.6995, 0.0], [0.0, 0.0, 55.3415]], "boundary_z": 27.25, "clean": ["Si 0.008 -0.029 0.707", "Si 3.858 3.821 0.707", "Si 3.843 0.025 0.694", "Si -0.007 3.874 0.694", "Si 1.928 0.006 2.065", "Si 5.778 3.856 2.066", "Si 5.772 -0.008 2.053", "Si 1.922 3.841 2.052", "Si 1.918 1.927 3.427", "Si 5.767 5.777 3.427", "Si 1.932 5.771 3.414", "Si 5.782 1.921 3.414", "Si 3.852 1.925 4.776", "Si 0.003 5.775 4.775", "Si 3.846 5.772 4.788", "Si -0.003 1.922 4.788", "Si 0.001 -0.004 6.144", "Si 3.850 3.846 6.144", "Si 3.849 0.001 6.142", "Si -0.001 3.851 6.142", "Si 1.925 0.000 7.505", "Si 5.775 3.850 7.505", "Si 5.774 -0.003 7.503", "Si 1.924 3.847 7.503", "Si 1.923 1.924 8.866", "Si 5.773 5.774 8.866", "Si 1.926 5.773 8.864", "Si 5.775 1.923 8.864", "Si 3.850 1.924 10.226", "Si 0.000 5.773 10.226", "Si 3.849 5.773 10.227", "Si -0.001 1.924 10.227", "Si -0.001 -0.002 11.588", "Si 3.850 3.848 11.588", "Si 3.849 -0.001 11.588", "Si 0.000 3.849 11.588", "Si 1.924 -0.001 12.949", "Si 5.774 3.849 12.949", "Si 5.774 -0.001 12.949", "Si 1.925 3.848 12.949", "Si 1.925 1.923 14.311", "Si 5.774 5.773 14.311", "Si 1.924 5.774 14.310", "Si 5.774 1.924 14.310", "Si 3.849 1.923 15.672", "Si 0.000 5.773 15.672", "Si 3.849 5.774 15.672", "Si 0.000 1.924 15.672", "Si -0.001 -0.001 17.032", "Si 3.849 3.849 17.032", "Si 3.850 -0.002 17.034", "Si 0.000 3.848 17.034", "Si 1.923 -0.001 18.394", "Si 5.773 3.849 18.393", "Si 5.775 0.000 18.395", "Si 1.925 3.849 18.395", "Si 1.925 1.923 19.755", "Si 5.775 5.773 19.755", "Si 1.924 5.775 19.757", "Si 5.774 1.925 19.757", "Si 3.849 1.922 21.118", "Si -0.001 5.772 21.118", "Si 3.851 5.778 21.116", "Si 0.001 1.928 21.116", "Si -0.003 0.002 22.472", "Si 3.847 3.852 22.472", "Si 3.852 -0.001 22.485", "Si 0.003 3.849 22.485", "Si 1.917 -0.001 23.833", "Si 5.768 3.848 23.833", "Si 5.782 0.004 23.846", "Si 1.932 3.854 23.846", "Si 1.929 1.919 25.195", "Si 5.779 5.769 25.195", "Si 1.922 5.784 25.208", "Si 5.772 1.934 25.208", "Si 3.844 1.901 26.567", "Si -0.007 5.751 26.567", "Si 3.858 5.804 26.553", "Si 0.008 1.955 26.553", "Ge -0.032 0.011 27.934", "Ge 3.818 3.860 27.934", "Si 3.875 -0.005 27.949", "Si 0.025 3.845 27.950", "Ge 1.940 -0.030 29.343", "Ge 5.789 3.819 29.343", "Si 5.756 0.026 29.358", "Si 1.906 3.877 29.358", "Ge 1.954 1.942 30.748", "Ge 5.804 5.792 30.748", "Si 1.897 5.758 30.763", "Si 5.746 1.907 30.763", "Si 3.866 1.905 32.169", "Si 0.016 5.754 32.169", "Ge 3.832 5.799 32.154", "Ge -0.018 1.949 32.154", "Ge -0.024 -0.017 33.567", "Ge 3.826 3.833 33.566", "Si 3.870 0.018 33.569", "Si 0.020 3.867 33.569", "Ge 1.945 -0.023 34.973", "Ge 5.794 3.827 34.972", "Si 5.754 0.022 34.976", "Si 1.905 3.871 34.975", "Ge 1.948 1.946 36.379", "Ge 5.797 5.796 36.379", "Si 1.903 5.756 36.381", "Si 5.753 1.907 36.381", "Si 3.869 1.906 37.788", "Si 0.018 5.756 37.787", "Ge 3.828 5.797 37.785", "Ge -0.021 1.948 37.785", "Ge -0.023 -0.020 39.192", "Ge 3.827 3.830 39.192", "Si 3.869 0.020 39.192", "Si 0.019 3.870 39.192", "Ge 1.945 -0.021 40.598", "Ge 5.796 3.829 40.598", "Si 5.754 0.021 40.598", "Si 1.904 3.871 40.598", "Ge 1.945 1.948 42.004", "Ge 5.796 5.797 42.004", "Si 1.904 5.756 42.004", "Si 5.754 1.906 42.004", "Si 3.869 1.907 43.410", "Si 0.019 5.756 43.410", "Ge 3.827 5.797 43.410", "Ge -0.023 1.947 43.411", "Ge -0.022 -0.021 44.818", "Ge 3.828 3.829 44.817", "Si 3.868 0.021 44.815", "Si 0.018 3.871 44.815", "Ge 1.948 -0.020 46.224", "Ge 5.796 3.830 46.224", "Si 5.752 0.021 46.221", "Si 1.903 3.870 46.221", "Ge 1.945 1.949 47.629", "Ge 5.793 5.799 47.630", "Si 1.904 5.755 47.627", "Si 5.754 1.905 47.627", "Si 3.870 1.909 49.033", "Si 0.019 5.759 49.032", "Ge 3.825 5.792 49.036", "Ge -0.024 1.943 49.036", "Ge -0.018 -0.023 50.448", "Ge 3.832 3.826 50.448", "Si 3.865 0.022 50.433", "Si 0.016 3.872 50.433", "Ge 1.954 -0.016 51.854", "Ge 5.804 3.833 51.854", "Si 5.746 0.018 51.839", "Si 1.897 3.869 51.839", "Ge 1.939 1.957 53.259", "Ge 5.790 5.806 53.259", "Si 1.906 5.749 53.245", "Si 5.756 1.899 53.244", "Si 3.875 1.930 54.652", "Si 0.025 5.780 54.653", "Ge 3.818 5.765 54.668", "Ge -0.032 1.915 54.668"], "doped": ["Si -0.004 -0.008 0.695", "Si 3.846 3.842 0.696", "Si 3.831 0.046 0.682", "Si -0.019 3.896 0.682", "Si 1.917 0.027 2.049", "Si 5.767 3.877 2.049", "Si 5.760 0.012 2.035", "Si 1.910 3.862 2.036", "Si 1.906 1.948 3.407", "Si 5.756 5.798 3.406", "Si 1.920 5.792 3.393", "Si 5.770 1.942 3.393", "Si 3.841 1.945 4.750", "Si -0.009 5.796 4.750", "Si 3.835 5.793 4.763", "Si -0.015 1.943 4.763", "Si -0.011 0.017 6.115", "Si 3.840 3.867 6.113", "Si 3.837 0.023 6.113", "Si -0.013 3.872 6.111", "Si 1.914 0.021 7.471", "Si 5.763 3.870 7.471", "Si 5.763 0.018 7.470", "Si 1.913 3.868 7.466", "Si 1.912 1.946 8.825", "Si 5.762 5.794 8.829", "Si 1.915 5.792 8.824", "Si 5.764 1.945 8.827", "Si 3.837 1.946 10.182", "Si -0.009 5.793 10.182", "Si 3.836 5.792 10.184", "Si -0.010 1.946 10.184", "Si -0.007 0.019 11.536", "Si 3.837 3.869 11.543", "Si 3.835 0.020 11.536", "Si -0.010 3.870 11.543", "Si 1.914 0.019 12.899", "Si 5.764 3.869 12.898", "Si 5.764 0.019 12.884", "Si 1.914 3.869 12.903", "Si 1.914 1.942 14.260", "Si 5.764 5.801 14.246", "Si 1.914 5.796 14.260", "Si 5.764 1.937 14.246", "Si 3.846 1.937 15.610", "Si -0.018 5.800 15.610", "Si 3.847 5.801 15.610", "Si -0.018 1.938 15.610", "Si -0.014 0.019 16.979", "Si 3.856 3.869 16.950", "Si 3.842 0.019 16.980", "Si -0.027 3.869 16.952", "Si 1.913 0.019 18.336", "Si 5.763 3.869 18.337", "Si 5.765 0.020 18.348", "Si 1.916 3.870 18.266", "Si 1.915 1.978 19.653", "Si 5.764 5.790 19.708", "Si 1.914 5.760 19.655", "Si 5.763 1.948 19.710", "Si 3.813 1.982 21.039", "Si 0.014 5.750 21.039", "Si 3.815 5.756 21.038", "Si 0.016 1.988 21.037", "Si 0.194 0.020 22.281", "Si 3.824 3.870 22.453", "Si 3.637 0.018 22.297", "Si 0.002 3.868 22.465", "Si 1.907 0.017 23.850", "Si 5.756 3.867 23.809", "Bi 5.774 0.027 23.848", "Si 1.920 3.873 23.843", "Si 1.917 1.949 25.208", "Si 5.765 5.579 25.378", "Si 1.911 5.791 25.221", "Si 5.759 2.167 25.396", "Si 3.791 1.948 26.640", "Si 0.024 5.743 26.640", "Si 3.806 5.797 26.626", "Si 0.038 2.000 26.628", "Ge -0.043 0.029 27.975", "Ge 3.764 3.880 28.037", "Si 3.860 0.015 27.989", "Si 0.050 3.864 28.048", "Ge 1.928 -0.010 29.395", "Ge 5.777 3.840 29.395", "Si 5.742 0.047 29.400", "Si 1.889 3.896 29.489", "Ge 1.939 1.943 30.830", "Ge 5.790 5.816 30.798", "Si 1.883 5.796 30.844", "Si 5.733 1.924 30.811", "Si 3.860 1.918 32.228", "Si -0.005 5.784 32.229", "Ge 3.826 5.828 32.215", "Ge -0.041 1.961 32.215", "Ge -0.047 0.003 33.631", "Ge 3.814 3.853 33.615", "Si 3.863 0.039 33.632", "Si 0.003 3.888 33.617", "Ge 1.931 -0.001 35.022", "Ge 5.781 3.849 35.022", "Si 5.739 0.043 35.040", "Si 1.890 3.892 35.018", "Ge 1.933 1.970 36.422", "Ge 5.782 5.813 36.430", "Si 1.889 5.775 36.424", "Si 5.739 1.931 36.432", "Si 3.853 1.929 37.830", "Si 0.007 5.775 37.830", "Ge 3.812 5.816 37.828", "Ge -0.034 1.971 37.828", "Ge -0.035 0.001 39.229", "Ge 3.812 3.851 39.233", "Si 3.854 0.042 39.229", "Si 0.007 3.892 39.232", "Ge 1.932 0.001 40.633", "Ge 5.782 3.850 40.633", "Si 5.740 0.042 40.630", "Si 1.890 3.892 40.636", "Ge 1.932 1.968 42.036", "Ge 5.782 5.819 42.034", "Si 1.891 5.777 42.035", "Si 5.741 1.926 42.033", "Si 3.856 1.927 43.436", "Si 0.006 5.778 43.436", "Ge 3.814 5.818 43.437", "Ge -0.037 1.967 43.437", "Ge -0.035 0.000 44.840", "Ge 3.815 3.850 44.839", "Si 3.856 0.042 44.837", "Si 0.005 3.892 44.837", "Ge 1.934 0.001 46.241", "Ge 5.784 3.851 46.241", "Si 5.740 0.041 46.239", "Si 1.890 3.891 46.238", "Ge 1.932 1.970 47.643", "Ge 5.781 5.820 47.644", "Si 1.892 5.775 47.640", "Si 5.742 1.926 47.641", "Si 3.857 1.930 49.042", "Si 0.008 5.780 49.042", "Ge 3.813 5.814 49.045", "Ge -0.037 1.964 49.045", "Ge -0.030 -0.002 50.453", "Ge 3.819 3.848 50.454", "Si 3.853 0.043 50.438", "Si 0.003 3.892 50.438", "Ge 1.942 0.005 51.855", "Ge 5.792 3.855 51.855", "Si 5.734 0.039 51.840", "Si 1.884 3.889 51.840", "Ge 1.928 1.977 53.256", "Ge 5.778 5.827 53.256", "Si 1.894 5.770 53.241", "Si 5.744 1.920 53.241", "Si 3.863 1.952 54.645", "Si 0.014 5.801 54.645", "Ge 3.806 5.786 54.660", "Ge -0.044 1.936 54.660"]}, "run_times": ["r²SCAN relaxation in our DFT code, 28 runs (160 to 320 atoms): 76 to 344 s each on 16 vCPUs (AMD EPYC).", "search of the dopant's sites with the learned potential PET-MAD (160 atoms): 281 s on 16 vCPUs (Intel Xeon).", "r²SCAN single point in our DFT code, 29 runs (2 to 160 atoms): 4 to 476 s each on 16 vCPUs (AMD EPYC).", "HSE06 single point in our DFT code, 5 runs (160 atoms): 185 to 285 s each on 32 vCPUs (AMD EPYC).", "HSE06 single point in our DFT code, 7 runs (2 to 160 atoms): 7 to 206 s each on 16 vCPUs (AMD EPYC).", "r²SCAN single point in our DFT code, 4 runs (320 atoms): 284 to 443 s each on 32 vCPUs (AMD EPYC).", "r²SCAN band edges of a bulk crystal in our DFT code, 4 runs (2 to 8 atoms): 4 to 14 s each on 16 vCPUs (AMD EPYC).", "HSE06 band edges of a bulk crystal in our DFT code, 2 runs (2 to 8 atoms): 6 to 22 s each on 16 vCPUs (AMD EPYC)."]}